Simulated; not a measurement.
{"formula": "Y2PdZn", "space_group": "P2_1/m", "property": "orbital make-up of the electronic states", "method": {"name": "r²SCAN, with Löwdin's projections of the states", "program": "our DFT code", "known_error": "In our tests on 61 crystals, our DFT code and VASP agreed within 0.05 eV on a centre and 1 point on a share nine times in ten, but another choice of orbitals often changes a share by 10 to 60% of itself, and typically moves a centre by 0.1 eV, or by 0.3 for an early metal's d and 0.7 for a metal's p."}, "notes": ["Our DFT code projects the states on free atoms' orbitals, made orthogonal by Löwdin's method, and our own script averages over energy, so counts and shares are approximate.", "A shell's centre is the mean energy of the middle 80% of its filled states, over all its element's atoms, and its marks are the means around their 10% and 90% points. Its count includes its share of the bonds, so a formally empty shell has one too.", "In our tests against measurement (in arXiv:1505.05245 and arXiv:2007.11150), r²SCAN put the d states of Zn and Cd 1.6 to 3.2 eV too high.", "Energies are from the Fermi level, and states are counted down to −12 eV, or −17 for Y 4d and Zn 3d. A shell may have gaps between its marks, so its centre is a mean and needn't be a level. Weight in a distant band can pull a mark far out, and the centre too.", "Densities of states are of both spins, and are converged to about 5%, except beside narrow peaks and in dips. Those at the Fermi level are averaged over about 0.1 eV, so beside a steep edge they take in its tail.", "The rest of the states lies in shells that aren't named, such as most elements' outer s, or in no orbital, as between the atoms. Most metals' empty p shells aren't projected on, so their neighbours' counts and shares take in part of that weight.", "The d shell of Y is wide enough to take in part of the neighbours' states, so its weight in the filled states and at the Fermi level can be too high."], "caution": "The crystal's structure or ground state is in some doubt; see the notes after the results.", "structure": {"cell": {"a": 5.86, "b": 4.57, "c": 7.433, "beta": 113.57}, "sites": [["Y", "2e", 0.2147, 0.25, 0.4243], ["Y", "2e", 0.2337, 0.25, 0.9167], ["Pd", "2e", 0.6419, 0.25, 0.2943], ["Zn", "2e", 0.6711, 0.25, 0.7987]], "relaxed_in": "r²SCAN", "starting_structure": "a guess, made by putting other elements into a known structure and scaling its cell"}, "values": {"filled_shells": {"Y 4d": {"electrons_per_atom": 2.2, "centre_eV": -1.77, "lower_mark_eV": -4.4, "upper_mark_eV": -0.2}, "Pd 4d": {"electrons_per_atom": 9.3, "centre_eV": -3.45, "lower_mark_eV": -3.9, "upper_mark_eV": -2.8}, "Zn 3d": {"electrons_per_atom": 9.9, "centre_eV": -7.34, "lower_mark_eV": -7.4, "upper_mark_eV": -7.3}}, "states_at_the_fermi_level_per_eV_per_atom": 0.77, "mean_states_per_eV_per_atom_in_ranges_from_the_fermi_level": {"−1.5 to 0 eV": 0.6, "−0.3 to 0 eV": 0.79, "0 to 0.3 eV": 0.73, "0 to 1.5 eV": 0.84}, "shares_at_the_fermi_level_percent": {"Y 4d": 68, "Pd 4d": 3, "the rest": 28}, "states_at_the_fermi_level_per_eV_per_atom_of_its_element": {"Y 4d": 1.05, "Pd 4d": 0.1, "Zn 3d": 0.009}}, "ground_state": {"method": "r²SCAN", "program": "our DFT code", "energy_above_hull_meV_per_atom": 18, "magnetic_order": "none"}, "notes_on_the_results": {"notes": ["Within 1.5 eV of the Fermi level the density of states, per eV and atom and averaged over about 0.1 eV, is highest (1.08) at +0.95 eV. Within 1.5 eV of the Fermi level it is lowest (0.26) at the lower end of that range.", "The remaining notes are on the crystal's structure and ground state.", "Another structure of this formula, one from Alexandria in space group P4/mmm, lies 7 meV per atom below the crystal."]}, "run_times": {"this_property": ["Our DFT code, r²SCAN single point with density of states (8 atoms, 280 k-points, 1,800-point k-mesh for the density of states): 57 s on 16 vCPUs (Intel Xeon)."]}}